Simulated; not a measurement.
{"formula": "Sr2Zn(BO3)2", "space_group": "C2/m", "property": "electric field gradients and quadrupole couplings", "method": {"name": "r²SCAN", "program": "dft", "known_error": "In our tests on 74 crystals, 83 quadrupole couplings of various elements lay typically 10% from the measured ones, and within 25% four times in five, though small ones can be far off."}, "notes": ["The gradients are for atoms at rest. Vzz is the tensor's principal value of largest size. A coupling is the size of eQVzz/h, for the isotope's tabulated quadrupole moment Q (Stone, IAEA, INDC(NDS)-0833, 2021). A site's number counts its element's sites in the structure's order.", "The remaining notes are on the crystal's structure and ground state.", "The gap in r²SCAN is typically 20 to 30% too narrow, by our tests."], "structure": {"cell": {"a": 9.151, "b": 5.118, "c": 6.075, "beta": 117.88}, "sites": [["Sr", "4i", 0.2071, 0, 0.6866], ["Zn", "2a", 0, 0, 0], ["B", "4i", 0.4432, 0, 0.2366], ["O", "4i", 0.2772, 0, 0.1628], ["O", "8j", 0.0299, 0.2677, 0.2727]], "relaxed_in": "r²SCAN", "starting_structure": "a calculated one from the Open Quantum Materials Database"}, "values": {"sites": {"Sr": {"Vzz_1e21_V_per_m2": 4.15, "asymmetry": 0.24, "isotope": "87Sr", "quadrupole_coupling_size_MHz": 30.6, "highest_NQR_line_MHz": 5.08}, "Zn": {"Vzz_1e21_V_per_m2": 6.55, "asymmetry": 0.27, "isotope": "67Zn", "quadrupole_coupling_size_MHz": 19.3, "highest_NQR_line_MHz": 5.71}, "B": {"Vzz_1e21_V_per_m2": 2.67, "asymmetry": 0.09, "Vzz_axis": "at 89° to its shortest bond (to O)", "isotope": "11B", "quadrupole_coupling_size_MHz": 2.62, "highest_NQR_line_MHz": 1.31}, "O1": {"Vzz_1e21_V_per_m2": -7.03, "asymmetry": 0.76, "isotope": "17O", "quadrupole_coupling_size_MHz": 4.35, "highest_NQR_line_MHz": 1.2}, "O2": {"Vzz_1e21_V_per_m2": -6.57, "asymmetry": 0.65, "isotope": "17O", "quadrupole_coupling_size_MHz": 4.07, "highest_NQR_line_MHz": 1.14}}}, "ground_state": {"method": "r²SCAN", "program": "dft", "energy_above_hull_meV_per_atom": 10, "magnetic_order": "none"}, "notes_on_the_results": {"notes": ["By Löwdin's projections, B's p orbital along the axis of Vzz holds 0.55 electrons, and the two across it 0.65 each on average. These counts move charge from anions to cations, so they compare only between sites with like neighbours, and to about 0.03 electron. In our tests an imbalance of under 0.2 electron followed the gradient poorly."]}, "run_times": {"this_property": ["r²SCAN single point with electric field gradients (11 atoms, 288 k-points): 9 s on 4 vCPUs (AMD EPYC).", "r²SCAN single point (11 atoms, 288 k-points): 14 s on 4 vCPUs (AMD EPYC).", "Together these used 92 vCPU-seconds."]}}